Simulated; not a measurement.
{"formula": "Ti6Al2N", "space_group": "P-3m1", "property": "surface energy and work function", "of": {"face": "(1 0 -1 1)", "termination": "2 Ti, with TiAl at 1.17 Å beneath it as cut"}, "method": {"name": "r²SCAN on a slab", "program": "dft", "known_error": "In our r²SCAN tests on four faces of Fe and Ni, work functions were 0.25 to 1.0 eV too low, and Fe's mean surface energy matched measurement; other magnets' are untested."}, "notes": ["The slab was started in the crystal's magnetic order, and no other was tried at the face.", "The surface stress is rough: in our test on one face of a metal, it went from 0.8 to 1.9 N/m with the mesh and the thickness.", "The cut breaks 25.2 Ti–Al (2.87 to 2.89 Å) and 25.2 Ti–Ti (2.85 to 2.87 Å) bonds per nm², for the two new faces together.", "The slab is bare and stoichiometric. A learned potential (PET-OMat) chose its cut and starting positions, from which r²SCAN relaxed it. A reconstruction may have been missed, and no other thickness was tried."], "caution": "The crystal's structure or ground state is in some doubt; see the notes after the results.", "values": {"surface_energy_J_per_m2": 2.32, "work_function_eV": 3.69, "tensile_surface_stress_averaged_over_directions_N_per_m": 0.7, "outer_atoms_move_out_from_slab_middle_A": {"Ti": -0.12}}, "structure": {"cell": {"a": 5.778, "c": 4.708}, "sites": [["Ti", "6i", 0.1681, 0.8319, 0.256], ["Al", "2d", "1/3", "2/3", 0.7552], ["N", "1a", 0, 0, 0]], "relaxed_in": "r²SCAN", "starting_structure": "a guess, made by putting other elements into another crystal's structure, and relaxing or resizing it with learned potentials", "slab": {"atoms": 54, "thickness_A": 10.3, "surface_cell": {"a": 5.78, "b": 13.74, "gamma": 90.0}}}, "ground_state": {"method": "r²SCAN", "program": "dft", "energy_above_hull_meV_per_atom": 8, "magnetic_order": "antiferromagnetic", "kind_of_order_is_decided_in_this_method": false}, "notes_on_the_results": {"notes": ["Another cut of this face gives 2.28 J/m², as the mean of its two sides.", "The remaining notes are on the crystal's structure and ground state.", "The magnetic order is undecided, since the lowest states are too close to rank with confidence. Only some starts reach its moments, and DFT often gives such a metal moments that the real one lacks, so this one's may not be real."]}, "run_times": {"this_property": ["The learned potential PET-OMat, first guess at the structure, which DFT may not use (18 atoms): 8 s on 4 vCPUs (Intel Xeon).", "The learned potential PET-OMat, screening and relaxations of candidate slabs, 5 runs: from 31 s (at most 96 atoms, 1 face) to 74 s (at most 96 atoms, 10 faces) on 16 vCPUs, summing to 3.8 min.", "r²SCAN relaxation in a fixed cell, 3 runs (spin-polarised, cell with vacuum): from 3.1 min (36 atoms, 49 k-points, 5 steps) to 18 min (54 atoms, 21 k-points, 6 steps) on 16 vCPUs, summing to 35 min.", "r²SCAN relaxation in a fixed cell, 2 runs (54 atoms, 21 k-points, spin-polarised, cell with vacuum): 66 min (7 steps) and 71 min (6 steps) on 32 vCPUs (AMD EPYC).", "r²SCAN single point, 7 runs (spin-polarised): from 27 s (18 atoms, 700 k-points) to 18 min (54 atoms, 40 k-points, cell with vacuum) on 16 vCPUs, summing to 48 min.", "r²SCAN single point (54 atoms, 40 k-points, spin-polarised, cell with vacuum): 50 min on 32 vCPUs (AMD EPYC).", "r²SCAN relaxation in a fixed cell, with its SCF unconverged, 2 runs (54 atoms, 21 k-points, spin-polarised, cell with vacuum): 19 min each on 16 vCPUs (AMD EPYC).", "r²SCAN single point, with its SCF unconverged (54 atoms, 40 k-points, spin-polarised, cell with vacuum): 71 min on 16 vCPUs (AMD EPYC).", "Together these used 152 vCPU-hours.", "These runs were for 5 cuts of its faces together."]}}